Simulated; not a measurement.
{"formula": "CaRuZn3", "space_group": "Cmcm", "property": "relaxed structure and formation energy", "method": {"name": "r²SCAN", "program": "dft", "known_error": "On alloys and other crystals with few anions or none in our tests, it missed measured formation enthalpies by 0.05 eV per atom and volumes by 1.5% on average. Its competing phases and elements may have used any of our builds. Put on one zero, their energies agreed within 0.13 meV per atom in nine of ten, but about one magnetic run in fifty ended in another state."}, "notes": ["A learned potential took the relaxation's first steps, and DFT finished it. No distortion of lower symmetry was looked for, except any that an order of spins or orbitals brings, so the crystal may be unstable against one.", "The hull is built from a list of measured and predicted phases of these elements, in the same method. Most of those were relaxed by a learned potential and then loosely by DFT, which in a few left the potential's cell as it was.", "In our tests the cohesive energies of 22 transition metals missed by 0.4 eV per atom on average, and a compound carries its elements' errors in proportion.", "The states at the Fermi level are averaged over about 0.1 eV.", "A label such as Zn1 counts that element's sites, in the structure's order.", "The formation energy is relative to fcc Ca, hcp Ru and hcp Zn.", "Our list of phases has no other structure of this formula, so none was compared."], "caution": "Some of these results are doubtful; see the notes after them.", "values": {"formation_energy_eV_per_atom": -0.168, "energy_above_hull_meV_per_atom": 69, "cohesive_energy_eV_per_atom": 2.73, "band_gap_eV": 0.0, "states_at_fermi_level_per_eV_per_atom": 0.44, "unenhanced_sommerfeld_coefficient_mJ_per_K2_per_mol_of_atoms": 1.05, "density_g_per_cm3": 6.34, "volume_Å3_per_atom": 17.66, "magnetic_order": "none", "dimensions_of_bonding": 3, "is_polar": false, "nearest_neighbours_Å": {"Zn–Zn": 2.49, "Ru–Ru": 2.55, "Ca–Zn": 3.04}, "neighbours": {"Ca": "10 Zn (6 at 3.04, 2 at 3.33 and 2 at 3.42 Å), 4 Ru at 3.34 Å and 2 Ca at 3.52 Å", "Ru": "2 Ru at 2.55 Å, 6 Zn (4 at 2.58 and 2 at 2.65 Å) and 4 Ca at 3.34 Å [icosahedron]", "Zn1": "6 Zn (2 at 2.49 and 4 at 2.90 Å), 2 Ru at 2.65 Å and 2 Ca at 3.04 Å", "Zn2": "5 Zn at 2.49 to 3.07 Å, 2 Ru at 2.58 Å and 4 Ca (2 at 3.04, 1 at 3.33 and 1 at 3.42 Å)"}, "lowest_mixture_of_other_formulas": [{"formula": "CaZn2", "space_group": "Imma", "share_of_atoms": 0.6, "formation_energy_eV_per_atom": -0.318, "structure_is_from": "the Materials Project"}, {"formula": "RuZn3", "space_group": "I4/mmm", "share_of_atoms": 0.267, "formation_energy_eV_per_atom": -0.175, "structure_is_from": "the Materials Project"}, {"formula": "Ru", "share_of_atoms": 0.133}], "energy_above_that_mixture_meV_per_atom": 69}, "structure": {"cell": {"a": 5.672, "b": 12.229, "c": 5.091}, "sites": [["Ca", "4c", 0, 0.4005, 0.25], ["Ru", "4a", 0, 0, 0], ["Zn", "4c", 0, 0.8101, 0.25], ["Zn", "8g", 0.2293, 0.1501, 0.25]], "relaxed_in": "r²SCAN", "before_relaxation": {"source": "a calculated one from the Alexandria database", "space_group": "Cmcm", "cell": {"a": 5.684, "b": 12.34, "c": 5.219}, "sites": [["Ca", "4c", 0, 0.4016, 0.25], ["Ru", "4a", 0, 0, 0], ["Zn", "4c", 0, 0.8121, 0.25], ["Zn", "8g", 0.2343, 0.1478, 0.25]]}}, "notes_on_the_results": {"notes": ["In a separate calculation of its elastic constants at 0 K, a strain lowered the structure's energy, so it came out mechanically unstable. These values are for it undistorted.", "No lower state came from starting with parallel or opposed spins."]}, "run_times": {"relaxation_and_ground_state": ["The learned potential PET-MAD, first guess at the structure, which DFT may not use (10 atoms): 19 s on 4 vCPUs (Intel Xeon).", "r²SCAN single point, 8 runs (10 atoms): from 10 s (200 k-points, light settings) to 18 s (200 k-points, spin-polarised, light settings) on 4 vCPUs (AMD EPYC), summing to 1.9 min.", "r²SCAN single point, 5 runs (spin-polarised, light settings): from 6 s (20 atoms, 100 k-points) to 14 s (20 atoms, 126 k-points) on 16 vCPUs (AMD EPYC), summing to 52 s.", "r²SCAN relaxation (10 atoms, 216 k-points, 6 steps): 10 s on 16 vCPUs (AMD EPYC).", "r²SCAN single point with band energies (10 atoms, 256 k-points, bands at 211 k-points): 8 s on 16 vCPUs (AMD EPYC).", "Together these used 28 vCPU-minutes."]}}